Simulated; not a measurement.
{"formula": "InAlSb2", "space_group": "P-4m2", "property": "point defect", "of": {"defect": "Si on Al's site"}, "method": {"name": "HSE06 supercell at one k-point, with the atoms held where r²SCAN+rVV10 left them after a search in PBEsol, and corrected for its size", "program": "VASP 6.6.1, with our DFT code for the band gap and the permittivities, and pydefect 0.10.1 for the correction", "known_error": "Twenty donors' levels were 0.13 eV from measured ones on average, but the eight deeper than 0.1 eV were 0.3 off and the worst 1.2."}, "notes": ["Charges from +1 to −1 were calculated, in a supercell of 48 atoms whose images lie 11.8 Å apart. There, at one mean-value k-point, away from Γ, VASP relaxed ten defect structures with PBEsol, and then, with r²SCAN+rVV10, the best at each charge that the defect held. A relaxation stops, often at its first step in the second functional, once it is predicted to gain under 4 meV more in the first or 8 meV in the second, and that gain is counted. One that runs out of steps may have up to 50 meV left. The size correction (after Kumagai and Oba) uses a static permittivity of 13.5 to 13.8 by axis.", "Only the nearest neighbours are listed, so longer bonds may be left out.", "The remaining notes are on the crystal's structure and ground state.", "Without spin–orbit coupling, a narrow gap in r²SCAN+rVV10 of a compound of Sb, Te, Hg or Tl can be too wide as well as too narrow.", "With spin–orbit coupling a gap in r²SCAN+rVV10 is usually too narrow, so it needn't be nearer the real one than the gap without."], "values": {"host_band_gap_eV": 1.26, "stable_charges": [1, 0], "transition_levels": [{"charges": "+1/0", "above_valence_band_eV": 1.19, "below_conduction_band_eV": 0.07}]}, "structure": {"cell": {"a": 4.476, "c": 6.34}, "sites": [["In", "1a", 0, 0, 0], ["Al", "1c", 0.5, 0.5, 0.5], ["Sb", "2g", 0, 0.5, 0.2669]], "relaxed_in": "r²SCAN+rVV10", "starting_structure": "a calculated one from the Materials Project"}, "ground_state": {"method": "r²SCAN+rVV10", "program": "our DFT code", "energy_above_hull_meV_per_atom": 8, "magnetic_order": "none"}, "notes_on_the_results": {"notes": ["VASP then ran HSE06 on three of the defect's structures and on the perfect cell, with the atoms held. Those are the states that were stable in r²SCAN or might become so, and the hybrid hasn't tested any other charge. The valence-band top is the perfect cell's highest level, moved by r²SCAN's step from its k-point to the true top, and the gap of 1.3 eV is HSE06's by our DFT code. These values leave out spin–orbit coupling, which narrows the ground state's gap by 0.22 eV.", "As the Fermi level rises through the gap, the defect's charge goes from +1 to 0. (+1/0) lies 1.19 eV above the valence-band top and 0.07 eV below the conduction-band bottom. No negative state was found to be stable in the gap (though the crossing (0/−1) lies only 0.21 eV inside the conduction band).", "Counting from the valence-band top, the study from r²SCAN+rVV10's energies, in the same gap, has (+1/0) at 1.05 eV.", "At a charge of +1, it has 4 Sb at 2.63 Å, where Al had 4 Sb at 2.68 Å. At a charge of 0, with one unpaired electron and 52% of the atoms' spin on one Si and two Sb, it has 4 Sb at 2.66 Å, where Al had 4 Sb at 2.68 Å.", "The remaining notes are on the crystal's structure and ground state.", "The crystal lies 8 meV per atom above another structure of this formula, one from Alexandria in space group I-42d."]}, "run_times": {"this_property": ["Our DFT code, r²SCAN single point, 2 runs (4 atoms): 3 s (294 k-points) and 6 s (72 k-points) on 4 vCPUs.", "Our DFT code, r²SCAN single point with band energies, 3 runs (4 atoms): from 4 s (245 k-points, bands at 4 k-points) to 13 s (72 k-points, bands at 66 k-points) on 4 vCPUs (Intel Xeon), summing to 27 s.", "Our DFT code, HSE06 single point with band energies (4 atoms, 108 k-points, bands at 2 k-points): 17 s on 16 vCPUs (AMD EPYC).", "Our DFT code, r²SCAN DFPT Γ-point phonons, permittivity and Born charges with their ground state (4 atoms, 245 k-points, further k-points of its own for the field's response): 78 s on 4 vCPUs (Intel Xeon Platinum 8488C).", "pydefect, finite-size charge corrections, 11 runs: 2 to 3 s each on 4 vCPUs (AMD EPYC), summing to 23 s.", "Its runs, timed or not, include those on the perfect crystal, and the semilocal search for the defect's structures."]}}